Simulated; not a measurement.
{"reaction": "AlH2Ph → AlH2 + Ph", "what": "Loss of Ph from dihydrido(phenyl)aluminium as a radical, in the gas", "ligands": {"Ph": "phenyl"}, "about": "Each species is calculated as one uncharged molecule in vacuum, in its lowest form found, whatever its form in a real solid, liquid or vapour. Molecules are chosen to fill series, and some have never been made.", "series": ["Loss of Ph from MH2Ph as a radical, in the gas", "Loss of X from AlH2X as a radical, in the gas", "Loss of Ph from AlPhZ2 as a radical, in the gas"], "method": {"program": "The DFT code, in Gaussian basis sets, with all electrons and scalar relativity (X2C).", "structures": "Shapes, conformers and spins were searched with the learned potential OrbMol-v2. The lowest few of each spin were then relaxed in PBE0-D3(BJ), which also gave the harmonic vibrations. That used x2c-TZVPPall on C and H, and the energies' basis on other atoms.", "energies": "Single points on those structures, each with a search for lower electronic states, in x2c-TZVPPall (quadruple zeta from K on) with added diffuse functions, and with no counterpoise correction. Open shells are unrestricted, and so is a singlet where that lowers it. Each species has the spin that is lowest in ωB97M-V, which is the main method. ωB97M(2) is a double hybrid.", "CCSD(T)": "On restricted Hartree–Fock orbitals, in x2c-TZVPPall, plus MP2's change on going to x2c-QZVPPall with added diffuse functions. Hf to Hg instead have cc-pwCVTZ-PP and cc-pwCVQZ-PP, with core potentials. The valence is correlated, with any shells just under it, and the rest is frozen. It isn't extrapolated to a complete basis.", "thermal_terms": "An ideal gas at 1 bar, of rigid rotors with PBE0-D3(BJ)'s unscaled harmonic vibrations. The entropy of modes under about 100 cm⁻¹ is damped by Grimme's formula. Only one conformer counts, so entropies and free energies of floppy molecules are rough. All the methods share these terms, and the spin–orbit shift.", "charges_and_bond_orders": "Intrinsic charges and spin populations come from the DFT code's own form of intrinsic atomic orbitals, and bond orders are Wiberg–Mayer indices in similar orbitals.", "spin_orbit_coupling": "Only degenerate radicals' first-order lowering is counted, from their PBE0 orbitals, or for a free atom from the DFT code's built-in PBE atom."}, "check_against_measurements": "This reaction counts as unchecked, as the check had too few cases like it. On 36 measured main-group bond enthalpies (nearly all to H, halogens or alkyls, and none of them to Ga or In), ωB97M-V is off by a mean of 10 kJ/mol (3.1%), and passes the marks that were set beforehand.", "check_of_the_search": "Of 139 random reactions that were searched again, with 2.5 times the effort and other random starts, 0 of 263 species and 2 of 32 saddles came out over 4 kJ/mol lower. The largest fall in a barrier was 41 kJ/mol (13%). The reaction enthalpies moved by a mean of 0.1 kJ/mol (0.04%). That leaves out 1 whose repeat hadn't ended.", "products_less_reactants": {"enthalpy_at_298_K_kJ_per_mol": {"ωB97M-V": 399.5, "PBE0-D3(BJ)": 373.4, "r²SCAN-D4": 359.4, "ωB97M(2)": 398.2, "CCSD(T)": 390.0}, "agreement": "The 5 values agree on its sign. They span 40 kJ/mol, or 10% of ωB97M-V's.", "its_parts_kJ_per_mol": {"ωB97M-V electronic energy": 411.9, "spin–orbit shift": 0.0, "PBE0-D3(BJ) zero-point energy": -15.7, "heating to 298 K": 3.3}, "PBE0-D3(BJ)_entropy_at_298_K_J_per_mol_K": 164, "ωB97M-V_Gibbs_energy_at_1_bar_kJ_per_mol": {"298 K": 351, "500 K": 317, "700 K": 285}, "D3(BJ)_dispersion's_part_of_PBE0's_value_kJ_per_mol": 7.7}, "the_broken_bond_in_PBE0-D3(BJ)": {"ligand": "Ph", "distances_Å": {"Al–C": 1.939}, "bond_order": 0.85, "relaxed_force_constant_N_per_m": 249, "ligand's_intrinsic_charge_e": -0.34, "ligand's_Bader_charge_e": -0.76, "electronic_energy_to_part_the_unrelaxed_fragments_kJ_per_mol": 401, "their_relaxation_afterwards_kJ_per_mol": {"the rest": -1, "the ligand": -15}}, "ceilings_on_the_rate": {"method": "A rough ceiling, as no path was searched: the equilibrium constant, times the rate at which the two products would rejoin if every collision of hard spheres 5 Å across did so, and at most kT/h. A barrier to rejoining, a change of spin or the need to line up makes the real rate lower, perhaps by powers of ten. It's the forward rate alone, in the high-pressure limit, so a small molecule at a reactor's pressure can be far slower, and a surface far faster. The rates aren't checked against measurements, and an error of 10 kJ/mol changes one 8-fold at 300 °C. The methods share their entropies, whose error can be tenfold too, and isn't in the spread.", "200 °C": {"log10_of_the_rate_per_s": {"ωB97M-V": -25.6, "PBE0-D3(BJ)": -22.7, "r²SCAN-D4": -21.2, "ωB97M(2)": -25.5, "CCSD(T)": -24.6}, "spread_across_methods_in_powers_of_ten": 4.4, "in_ωB97M-V": {"set_by": "the products' parting", "ΔH_kJ_per_mol": 398, "log10_of_the_prefactor_of_exp(−ΔH/RT)_per_s": 18.4}}, "300 °C": {"log10_of_the_rate_per_s": {"ωB97M-V": -18.0, "PBE0-D3(BJ)": -15.6, "r²SCAN-D4": -14.3, "ωB97M(2)": -17.8, "CCSD(T)": -17.1}, "spread_across_methods_in_powers_of_ten": 3.7, "in_ωB97M-V": {"set_by": "the products' parting", "ΔH_kJ_per_mol": 397, "log10_of_the_prefactor_of_exp(−ΔH/RT)_per_s": 18.3}}, "400 °C": {"log10_of_the_rate_per_s": {"ωB97M-V": -12.6, "PBE0-D3(BJ)": -10.6, "r²SCAN-D4": -9.5, "ωB97M(2)": -12.5, "CCSD(T)": -11.9}, "spread_across_methods_in_powers_of_ten": 3.1, "in_ωB97M-V": {"set_by": "the products' parting", "ΔH_kJ_per_mol": 396, "log10_of_the_prefactor_of_exp(−ΔH/RT)_per_s": 18.2}}}, "species": [{"species": "AlH2Ph", "name": "dihydrido(phenyl)aluminium", "formula": "C6H7Al", "spin": "singlet", "starts_relaxed": {"by the learned potential": 24, "by DFT, until clearly higher": 1}, "in_PBE0-D3(BJ)": {"bonds_to_the_centre": [{"ligand": "H", "count": 2, "distances_Å": {"Al–H": 1.587}, "bond_order": 0.93, "relaxed_force_constant_N_per_m": 209, "ligand's_intrinsic_charge_e": -0.23}, {"ligand": "Ph", "count": 1, "distances_Å": {"Al–C": 1.939}, "bond_order": 0.85, "relaxed_force_constant_N_per_m": 249, "ligand's_intrinsic_charge_e": -0.34}], "angles_degrees": {"C–Al–H": [119], "H–Al–H": [122]}, "centre's_charge_e": {"intrinsic": 0.8, "Bader": 2.25}, "dipole_moment_D": 1.06, "highest_filled_level_eV": -7.41, "orbital_gap_eV": 5.74, "zero_point_energy_kJ_per_mol": 272.8, "entropy_at_298_K_J_per_mol_K": 338, "strongest_harmonic_infrared_bands_[cm⁻¹,km/mol]": [[514, 74], [608, 230], [776, 339], [1122, 57], [1912, 420]], "atoms_Å": "Al 0.000 0.000 0.000; H 0.565 -0.349 -1.441; H -1.559 0.104 0.279; C 2.632 0.223 1.249; C 3.530 0.440 2.284; C 3.059 0.747 3.552; C 1.693 0.836 3.783; C 0.803 0.618 2.743; C 1.249 0.306 1.452; H 3.018 -0.017 0.262; H 4.596 0.370 2.104; H 3.757 0.917 4.363; H 1.325 1.076 4.773; H -0.262 0.692 2.940"}}, {"species": "AlH2", "name": "aluminium dihydride", "formula": "H2Al", "spin": "doublet", "⟨S²⟩_in_ωB97M-V": 0.751, "starts_relaxed": {"by the learned potential": 8, "by DFT, until clearly higher": 3}, "in_PBE0-D3(BJ)": {"bonds_to_the_centre": [{"ligand": "H", "count": 2, "distances_Å": {"Al–H": 1.601}, "bond_order": 0.94, "relaxed_force_constant_N_per_m": 193, "ligand's_intrinsic_charge_e": -0.22}], "angles_degrees": {"H–Al–H": [118]}, "centre's_charge_e": {"intrinsic": 0.43, "Bader": 1.45}, "centre's_intrinsic_spin_population": 0.88, "dipole_moment_D": 0.42, "highest_filled_level_eV": -5.61, "orbital_gap_eV": 3.4, "zero_point_energy_kJ_per_mol": 26.5, "entropy_at_298_K_J_per_mol_K": 214, "strongest_harmonic_infrared_bands_[cm⁻¹,km/mol]": [[760, 200], [1815, 93], [1857, 324]], "atoms_Å": "Al 0.000 0.000 0.000; H -0.313 0.909 1.281; H 1.532 -0.259 -0.386"}}, {"species": "Ph", "name": "phenyl radical", "formula": "C6H5", "smiles": "[c]1ccccc1", "spin": "doublet", "⟨S²⟩_in_ωB97M-V": 0.759}], "run_times": ["search over shapes, conformers and spins, with the learned potential OrbMol-v2, 3 runs (3 to 14 atoms): 13 to 47 s each on 4 vCPUs (AMD EPYC).", "PBE0-D3(BJ) relaxations and vibrations, in the DFT code, 3 runs (3 to 14 atoms): 16 to 130 s each on 4 vCPUs (AMD EPYC).", "single points in four functionals, with PBE0's charges and bond orders, in the DFT code, 3 runs (3 to 14 atoms): 10 to 132 s each on 4 vCPUs (AMD EPYC).", "CCSD(T) in a triple-zeta basis, and MP2 in a quadruple-zeta one, in the DFT code, 2 runs (11 to 14 atoms): 76 to 83 s each on 16 vCPUs (AMD EPYC).", "CCSD(T) in a triple-zeta basis, and MP2 in a quadruple-zeta one, in the DFT code (3 atoms): 10 s on 4 vCPUs (AMD EPYC).", "PBE0-D3(BJ) single points of the two unrelaxed fragments, in the DFT code (3 atoms): 9 s on 4 vCPUs (AMD EPYC)."]}